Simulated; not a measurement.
{"formula": "RbNaS", "space_group": "P4/nmm", "property": "point defect", "of": {"defect": "Ca on Na's site"}, "method": {"name": "r²SCAN+rVV10 supercell at one k-point, searched from several starting structures in PBEsol, corrected for its size, and set against HSE06's band edges", "program": "VASP 6.6.1, with our DFT code for the band edges and the permittivity, and pydefect 0.10.1 for the correction"}, "notes": ["Charges from +1 to −1 were calculated, in a supercell of 48 atoms whose images lie 12.0 Å apart. There, at one mean-value k-point, away from Γ, VASP relaxed ten defect structures with PBEsol, and then, with r²SCAN+rVV10, the best at each charge that the defect held. A relaxation stops, often at its first step in the second functional, once it is predicted to gain under 4 meV more in the first or 8 meV in the second, and that gain is counted. One that runs out of steps may have up to 50 meV left. The size correction (after Kumagai and Oba) uses a static permittivity of 6.9 to 7.6 by axis.", "The remaining notes are on the crystal's structure and ground state.", "The gap in r²SCAN+rVV10 is typically 20 to 30% too narrow, by our tests."], "caution": "Some of these results are doubtful; see the notes after them.", "structure": {"origin_choice": 2, "cell": {"a": 4.664, "c": 7.508}, "sites": [["Rb", "2c", 0.25, 0.25, 0.3509], ["Na", "2a", 0.75, 0.25, 0], ["S", "2c", 0.25, 0.25, 0.7943]], "relaxed_in": "r²SCAN+rVV10", "starting_structure": "a measured one from the Crystallography Open Database"}, "values": {"host_band_gap_eV": 3.46, "stable_charges": [1, 0], "further_charges_may_be_stable": true, "transition_levels": [{"charges": "+1/0", "above_valence_band_eV": 3.39, "below_conduction_band_eV": 0.08, "kind": "shallow donor"}], "formation_energy_with_fermi_level_at_valence_band_top_eV": {"+1": -2.04, "0": 1.35}, "formation_energy_with_fermi_level_in_mid_gap_eV": -0.3, "growth_for_these_energies": {"favours_the_defect": "most", "chemical_potentials_from_elements_at_0_K_eV": {"Ca": -1.08, "Na": 0.0}, "in_equilibrium_with": ["elemental Rb", "solid CaS from the Materials Project"]}}, "ground_state": {"method": "r²SCAN+rVV10", "program": "our DFT code", "energy_above_hull_meV_per_atom": 0, "magnetic_order": "none"}, "notes_on_the_results": {"notes": ["Aligned by the mean electrostatic potential, HSE06's valence-band top lies 0.41 eV below r²SCAN+rVV10's, and its conduction-band bottom 0.08 eV above r²SCAN+rVV10's, whose gap is 2.98 eV with the supercell's settings. Unless it is said below, a deep level stays put while those edges move, so its depth changes by that edge's shift.", "The level (+1/0) is shallow: no deeper state of its electron was found by a search that began in PBEsol, and a hydrogen-like model with a calculated band mass of 0.3 free-electron masses binds it by roughly 0.076 eV.", "At a charge of +1, it has 4 S at 2.73 Å and 4 Na at 3.38 Å, where Na had 4 S at 2.80 Å and 4 Na at 3.30 Å.", "At a charge of −1 the extra electrons spread widely from each of the search's usual starting structures that settled in PBEsol, whose conduction band lies too low. So four distorted starting structures were relaxed again at a k-point where that band lies 0.87 eV higher. None gave a settled structure with those electrons localised in the gap. A DX centre isn't ruled out.", "With the Fermi level less than 2.04 eV above the valence-band top its energy is below zero, so it would form until it had pushed the Fermi level back.", "Only the nearest neighbours are listed, so longer bonds may be left out. HSE06 often makes so wide a gap too narrow, by a few tenths of an eV or, in the widest, by over 2 eV, so levels may lie further from one edge or both than is given, and one just inside the true gap may be missed. The edges' error also passes into the formation energies of charged states, and of those with a shallow or localised carrier.", "The remaining notes are on the crystal's structure and ground state.", "Learned potentials relaxed some other structures of this formula and put them higher, and DFT didn't calculate them, so one may still be lower."], "on_the_method": {"known_error": "Twenty donors' levels were 0.15 eV from measured ones on average, but the seven deeper than 0.1 eV were 0.4 off and the worst 1.4; formation energies were 0.5 eV off for Schottky and Frenkel pairs, nearly all in halides, and a like calculation of neutral oxygen vacancies was 0.8 eV off."}}, "run_times": {"this_property": ["Our DFT code, r²SCAN single point, 2 runs (6 atoms): 6 s (75 k-points) and 9 s (256 k-points) on 4 vCPUs (AMD EPYC).", "Our DFT code, r²SCAN single point with band energies, 3 runs (6 atoms, 75 k-points): from 4 s (bands at 5 k-points) to 10 s (bands at 63 k-points) on 4 vCPUs (AMD EPYC), summing to 22 s.", "Our DFT code, HSE06 single point (6 atoms, 32 k-points): 8 s on 16 vCPUs (Intel Xeon).", "Our DFT code, r²SCAN single point with band energies (6 atoms, 128 k-points, bands at 4 k-points): 5 s on 4 vCPUs (Intel Xeon).", "Our DFT code, r²SCAN DFPT Γ-point phonons, permittivity and Born charges with their ground state (6 atoms, 75 k-points, further k-points of its own for the field's response): 22 s on 4 vCPUs (Intel Xeon).", "pydefect, finite-size charge corrections, 9 runs: 1 to 4 s each on 4 vCPUs (AMD EPYC), summing to 27 s.", "Its runs, timed or not, include those on the perfect crystal, and any on an element, but not those behind its hull of competing phases."]}}